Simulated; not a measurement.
{"material": "amorphous SiO₂/largely crystalline HfO₂ with an oxide layer of 50% In and 50% Sr", "family": "dipole layers between amorphous silica and largely crystalline hafnia", "design": {"dopant": "Sr", "codopant": "In", "share": 50}, "added_cations_1e14_per_cm2": {"In": 3.63, "Sr": 3.63}, "method": "Learned potentials made this structure. NEP89 quenched the two films, and PET-MAD relaxed them, and then, with every mass set to 25 u, melted the middle of the stack at 5000 K, held it at 3200 K for 4.5 ps, cooled it to 1400 K in 9 ps and then to 100 K, and relaxed it. r²SCAN at 500 eV (PAW, Γ point, dipole correction) then relaxed it for up to 12 steps, towards 0.12 eV/Å. Atoms tagged 0 stayed where the potentials put them, and those tagged 2 moved as one body. The undoped stacks' and crystalline oxides' values were calculated beforehand in the DFT code, with the same PAW files. A threshold shift is the vacuum step of a blank, which is the same stack with a layer of HfO₂, less this stack's.", "check_against_measurements": "This method missed its check: for six elements, differences between mean shifts were 0.32 V off, where 0.25 was allowed and predicting no change gives 0.44. That supports a large change's direction, and not its size. The other quantities are unchecked. No measured shift was compared for In. Measured with Sr alone, in other stacks: the most negative of five caps of unknown dose (Kirsch et al., Applied Physics Letters, 2008), whose shifts were 0.25 to 0.6 V in size (Sivasubramani et al., VLSI Symposium 2007).", "limits": "There is no silicon channel, gate metal or fixed charge, and the layer was put at the interface by hand. The potentials have no explicit long-range electrostatics. PET-MAD's energies favour large dipoles more than r²SCAN's do, so it probably exaggerates differences between layers. The slab's free faces can set its gap. The melt's height is fixed by an assumed volume for each oxide, which the added thickness mostly repeats.", "note": "This is one small glass. Its step scatters from glass to glass by 0.6 to 1.2 V, depending on the layer, so only the mean of many is a prediction. A state's shares are as the DFT code divides it among the atoms, and another division would give other shares.", "zero_of_the_shifts": "The blank only adds HfO₂ to HfO₂, which should shift nothing, yet its vacuum step lies 0.26 ± 0.05 V from that of the stack with no layer, for an unknown cause. So the zero of these shifts is unsure by about that much, and those from the blank were mostly more negative than the measured ones.", "threshold_shift_of_all_cells_V": {"mean": -0.814, "standard_error": 0.07, "cells": 127, "mean_from_the_stack_with_no_layer": -0.549}, "r2SCAN": {"vacuum_step_hafnia_less_silica_eV": -0.482, "slab_gap_eV": 3.047, "highest_filled_state_shares": {"O": 0.96, "Si": 0.0, "Hf": 0.04, "Sr": 0.0, "In": 0.0}, "lowest_empty_state_shares": {"O": 0.56, "Si": 0.02, "Hf": 0.06, "Sr": 0.02, "In": 0.34}, "threshold_shift_V": -0.265, "largest_force_left_eV_per_angstrom": 0.047, "dopants": {"In": {"effective_coordination_number": 4.49, "oxygen_bond_angstrom": 2.123, "share_of_its_oxygens_on_Si": 0.21, "share_of_its_oxygens_on_Hf": 0.64}, "Sr": {"effective_coordination_number": 5.23, "oxygen_bond_angstrom": 2.532, "share_of_its_oxygens_on_Si": 0.53, "share_of_its_oxygens_on_Hf": 0.37}}, "Si_O_Si_bridges": 44, "oxygens_on_one_Si": 8, "O_O_bonds": 0}, "structure_from_the_learned_potentials": {"cell_angstrom": [10.5, 10.5, 29.0], "elements": "O Si Si O Si Si O O O O O O O O Si Si O Si O O Si O Si O O O O O O O O O Si Si Si Si O Si O O O O O O O O O Si Si Si O O Si O Si Si Si O O Si O Si O O O O O O O O Si O O O O Hf O Hf Hf O O Hf O O Hf O O O O O O O O O Hf O O O O Hf Hf O Hf Hf Hf O O Hf O Hf O O Hf Hf Hf O Hf O Hf Hf O Hf O O O O O O O O O O O O Hf O O Hf O O Hf Hf O O O O O Sr O O In O Sr O O Sr Sr In O In In O", "tags": "001111010100100111101010100001111000001110011111100001000101111000001001212112212111211222221112121212211222212222211212111111122121111222211212111111111111111111", "positions_angstrom": [[3.792, 8.636, 7.72], [7.759, 6.128, 5.987], [9.682, 2.936, 9.481], [7.113, 10.006, 14.329], [0.031, 8.678, 9.043], [2.246, 9.456, 10.955], [2.529, 9.743, 5.79], [4.163, 5.134, 9.965], [0.84, 8.974, 7.594], [9.425, 9.8, 9.475], [9.82, 1.981, 8.122], [0.315, 0.647, 6.102], [1.143, 8.507, 10.231], [5.934, 2.507, 5.696], [5.158, 8.145, 8.461], [6.831, 10.318, 12.79], [6.294, 1.332, 12.526], [3.189, 1.041, 9.15], [3.637, 1.134, 12.769], [5.305, 6.587, 8.078], [8.388, 0.209, 10.344], [7.894, 6.068, 7.598], [4.337, 5.129, 11.622], [7.062, 10.428, 5.65], [6.272, 2.615, 10.194], [6.581, 5.103, 5.538], [7.075, 1.338, 7.848], [5.059, 8.904, 5.413], [7.426, 7.683, 5.578], [5.191, 8.284, 10.033], [3.225, 8.503, 11.854], [6.8, 0.127, 9.94], [6.481, 2.804, 11.81], [0.003, 4.905, 6.125], [1.467, 10.311, 6.875], [2.9, 5.617, 5.92], [6.392, 8.9, 7.718], [5.436, 4.038, 6.004], [2.962, 5.062, 12.404], [5.069, 6.602, 12.048], [0.544, 3.277, 10.148], [0.161, 3.307, 5.972], [8.515, 2.015, 5.799], [5.353, 3.94, 12.15], [1.461, 0.195, 11.663], [8.879, 1.758, 10.405], [2.907, 2.048, 10.394], [8.453, 4.637, 13.374], [6.119, 1.395, 9.125], [7.073, 1.446, 6.23], [10.377, 5.223, 7.724], [4.625, 1.343, 8.428], [3.629, 8.592, 6.084], [8.847, 4.471, 9.459], [6.535, 8.962, 6.079], [9.963, 1.967, 6.502], [4.356, 5.309, 8.343], [1.426, 2.618, 12.768], [9.2, 5.596, 5.404], [2.366, 1.634, 11.917], [3.256, 10.089, 9.874], [4.79, 8.137, 11.566], [7.888, 3.286, 12.52], [1.372, 5.433, 5.452], [4.016, 4.548, 5.332], [2.956, 5.472, 7.545], [5.168, 4.098, 7.619], [2.117, 0.875, 7.949], [8.274, 10.206, 11.934], [3.246, 7.139, 5.512], [9.157, 5.873, 8.577], [9.512, 4.252, 14.61], [4.289, 7.474, 23.668], [9.147, 5.672, 12.418], [0.792, 10.288, 23.623], [6.026, 10.459, 19.458], [9.513, 8.888, 17.953], [0.791, 3.668, 22.133], [4.292, 8.92, 22.146], [1.403, 10.47, 14.627], [6.043, 5.083, 21.651], [0.854, 7.623, 17.989], [6.413, 9.548, 17.557], [7.109, 5.067, 14.249], [4.29, 3.667, 22.135], [8.438, 6.128, 18.463], [5.794, 9.083, 12.42], [6.043, 10.333, 21.661], [0.79, 5.033, 23.608], [7.789, 10.287, 23.622], [7.793, 5.034, 23.608], [2.541, 5.082, 21.652], [6.246, 1.891, 16.715], [4.249, 9.328, 19.897], [2.493, 10.461, 19.492], [7.788, 2.23, 23.664], [7.923, 7.138, 16.1], [7.788, 7.474, 23.666], [4.558, 5.35, 15.582], [6.04, 6.33, 23.238], [7.58, 7.781, 17.923], [4.289, 2.228, 23.666], [0.791, 8.921, 22.148], [9.055, 5.354, 16.308], [7.053, 2.93, 18.492], [2.542, 2.553, 21.85], [9.541, 7.807, 21.856], [7.791, 8.921, 22.146], [9.54, 10.333, 21.666], [4.167, 5.55, 17.476], [6.04, 7.806, 21.855], [2.54, 10.334, 21.663], [9.54, 6.328, 23.238], [9.539, 1.086, 23.247], [2.54, 6.329, 23.238], [0.532, 6.5, 19.498], [9.707, 5.038, 19.593], [0.791, 2.23, 23.662], [9.467, 10.245, 19.498], [6.04, 1.082, 23.244], [7.681, 9.08, 19.92], [1.15, 2.921, 18.25], [2.891, 7.122, 17.64], [5.492, 1.843, 19.319], [10.083, 4.099, 17.704], [4.148, 0.226, 17.915], [7.916, 1.014, 18.9], [9.54, 2.554, 21.852], [4.295, 10.286, 23.62], [4.273, 9.179, 15.445], [4.292, 5.033, 23.608], [0.191, 6.538, 16.52], [5.226, 3.956, 18.11], [2.012, 9.429, 17.684], [4.163, 8.789, 17.334], [9.542, 5.082, 21.65], [6.039, 2.554, 21.851], [7.79, 3.669, 22.133], [2.541, 7.808, 21.856], [2.708, 4.123, 17.554], [4.069, 2.243, 17.589], [2.541, 1.084, 23.245], [0.286, 1.016, 18.588], [0.791, 7.474, 23.667], [4.196, 2.465, 15.418], [8.001, 3.8, 19.979], [5.517, 7.173, 17.73], [2.404, 3.963, 14.635], [2.03, 1.866, 16.644], [9.729, 7.249, 9.187], [3.388, 0.492, 14.696], [0.811, 9.315, 20.011], [6.059, 7.307, 14.54], [7.54, 4.092, 16.865], [9.349, 0.823, 15.748], [0.74, 5.188, 11.363], [10.066, 1.147, 13.394], [5.998, 3.701, 15.44], [2.748, 1.923, 19.225], [7.468, 0.328, 16.212], [0.661, 0.228, 16.517], [0.669, 3.664, 20.041]]}, "structure_after_r2SCAN": {"cell_angstrom": [10.5, 10.5, 29.0], "elements": "O Si Si O Si Si O O O O O O O O Si Si O Si O O Si O Si O O O O O O O O O Si Si Si Si O Si O O O O O O O O O Si Si Si O O Si O Si Si Si O O Si O Si O O O O O O O O Si O O O O Hf O Hf Hf O O Hf O O Hf O O O O O O O O O Hf O O O O Hf Hf O Hf Hf Hf O O Hf O Hf O O Hf Hf Hf O Hf O Hf Hf O Hf O O O O O O O O O O O O Hf O O Hf O O Hf Hf O O O O O Sr O O In O Sr O O Sr Sr In O In In O", "tags": "001111010100100111101010100001111000001110011111100001000101111000001001212112212111211222221112121212211222212222211212111111122121111222211212111111111111111111", "positions_angstrom": [[3.792, 8.636, 7.72], [7.759, 6.128, 5.987], [9.658, 2.936, 9.476], [7.118, 10.093, 14.265], [0.015, 8.697, 9.033], [2.223, 9.527, 10.944], [2.529, 9.743, 5.79], [4.158, 5.169, 9.955], [0.84, 8.974, 7.594], [9.38, 9.805, 9.417], [9.82, 1.981, 8.122], [0.315, 0.647, 6.102], [1.113, 8.573, 10.23], [5.934, 2.507, 5.696], [5.158, 8.145, 8.461], [6.831, 10.405, 12.734], [6.371, 1.448, 12.487], [3.191, 1.067, 9.133], [3.697, 1.144, 12.605], [5.305, 6.587, 8.078], [8.357, 0.21, 10.306], [7.894, 6.068, 7.598], [4.357, 5.223, 11.606], [7.062, 10.428, 5.65], [6.265, 2.677, 10.137], [6.581, 5.103, 5.538], [7.075, 1.338, 7.848], [5.059, 8.904, 5.413], [7.426, 7.683, 5.578], [5.185, 8.332, 10.018], [3.191, 8.555, 11.83], [6.761, 0.153, 9.931], [6.507, 2.904, 11.741], [0.003, 4.905, 6.125], [1.467, 10.311, 6.875], [2.9, 5.617, 5.92], [6.392, 8.9, 7.718], [5.436, 4.038, 6.004], [2.972, 5.177, 12.359], [5.074, 6.693, 12.014], [0.502, 3.256, 10.189], [0.161, 3.307, 5.972], [8.515, 2.015, 5.799], [5.37, 4.024, 12.114], [1.446, 0.311, 11.57], [8.844, 1.758, 10.379], [2.912, 2.14, 10.306], [8.496, 4.859, 13.114], [6.107, 1.423, 9.114], [7.073, 1.446, 6.23], [10.377, 5.223, 7.724], [4.625, 1.343, 8.428], [3.629, 8.592, 6.084], [8.829, 4.449, 9.413], [6.535, 8.962, 6.079], [9.963, 1.967, 6.502], [4.356, 5.309, 8.343], [1.533, 2.72, 12.718], [9.2, 5.596, 5.404], [2.411, 1.717, 11.833], [3.255, 10.128, 9.868], [4.763, 8.225, 11.545], [7.922, 3.438, 12.382], [1.372, 5.433, 5.452], [4.016, 4.548, 5.332], [2.956, 5.472, 7.545], [5.168, 4.098, 7.619], [2.117, 0.875, 7.949], [8.264, 10.214, 11.883], [3.246, 7.139, 5.512], [9.157, 5.873, 8.577], [9.618, 4.545, 14.311], [4.363, 7.731, 23.363], [9.148, 5.826, 12.063], [0.865, 10.545, 23.318], [6.093, 10.716, 19.189], [9.601, 9.155, 17.636], [0.865, 3.925, 21.828], [4.365, 9.177, 21.841], [1.393, 10.567, 14.42], [6.117, 5.34, 21.346], [0.945, 7.865, 17.723], [6.452, 9.769, 17.323], [7.186, 5.325, 14.0], [4.364, 3.924, 21.83], [8.485, 6.373, 18.207], [5.756, 9.206, 12.366], [6.117, 10.59, 21.356], [0.864, 5.29, 23.303], [7.862, 10.544, 23.318], [7.867, 5.292, 23.303], [2.615, 5.339, 21.347], [6.281, 2.156, 16.447], [4.324, 9.57, 19.598], [2.559, 10.729, 19.203], [7.862, 2.487, 23.359], [8.046, 7.393, 15.84], [7.862, 7.731, 23.362], [4.611, 5.573, 15.337], [6.114, 6.587, 22.933], [7.667, 8.025, 17.65], [4.363, 2.485, 23.361], [0.865, 9.178, 21.843], [9.129, 5.608, 16.026], [7.133, 3.193, 18.196], [2.615, 2.81, 21.546], [9.615, 8.064, 21.552], [7.864, 9.178, 21.842], [9.613, 10.59, 21.362], [4.248, 5.792, 17.224], [6.114, 8.064, 21.55], [2.614, 10.591, 21.359], [9.614, 6.585, 22.933], [9.613, 1.343, 22.942], [2.614, 6.586, 22.933], [0.586, 6.759, 19.224], [9.783, 5.282, 19.298], [0.864, 2.487, 23.358], [9.542, 10.487, 19.215], [6.114, 1.339, 22.94], [7.774, 9.338, 19.625], [1.218, 3.163, 17.963], [2.97, 7.35, 17.441], [5.587, 2.098, 19.038], [10.152, 4.342, 17.404], [4.211, 0.49, 17.649], [7.995, 1.253, 18.541], [9.614, 2.812, 21.548], [4.368, 10.543, 23.315], [4.282, 9.394, 15.242], [4.366, 5.29, 23.304], [0.298, 6.755, 16.266], [5.307, 4.221, 17.871], [2.09, 9.674, 17.423], [4.229, 9.023, 17.122], [9.615, 5.339, 21.346], [6.113, 2.811, 21.547], [7.863, 3.926, 21.829], [2.615, 8.065, 21.551], [2.786, 4.338, 17.25], [4.158, 2.501, 17.321], [2.614, 1.341, 22.941], [0.368, 1.266, 18.328], [0.864, 7.731, 23.362], [4.229, 2.714, 15.172], [8.084, 4.04, 19.682], [5.613, 7.395, 17.387], [2.343, 4.196, 14.57], [2.056, 2.073, 16.328], [9.745, 7.255, 9.156], [3.344, 0.714, 14.579], [0.874, 9.556, 19.709], [6.083, 7.532, 14.443], [7.601, 4.345, 16.559], [9.373, 1.137, 15.5], [0.814, 5.255, 11.248], [10.081, 1.318, 13.169], [6.04, 3.932, 15.135], [2.818, 2.184, 18.93], [7.531, 0.585, 16.044], [0.65, 0.432, 16.275], [0.746, 3.913, 19.737]]}, "run_times": ["melt and quench of 2 cells with the learned potential PET-MAD, 64 runs (162 atoms): 3,182 to 5,678 s each on 4 vCPUs (AMD EPYC, Intel Xeon).", "r²SCAN relaxation, 128 runs (162 atoms): 132 to 921 s each on 16 vCPUs (AMD EPYC, Intel Xeon).", "HSE06 single point, 4 runs (162 atoms): 503 to 770 s each on 16 vCPUs (AMD EPYC)."]}